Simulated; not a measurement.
{"material": "amorphous Ga₂₁Se₇₉", "family": "infrared chalcogenide glasses", "design": {"base": "Se", "second": "Ga", "second_percent": 21, "third": null, "third_percent": 0, "fourth": null, "fourth_percent": 0}, "nominal_atomic_percent": {"Ga": 21.0, "Se": 79.0}, "method": "One cell of this glass. A learned potential (a NEP) made a melt of about 100 atoms at 1400 K. The DFT code then cooled it on r²SCAN+rVV10's own forces, from 1200 to 300 K at 14 K/ps under 0.3 GPa, at Γ, with large-core PAW datasets, a cutoff of 300 eV, a smearing of 0.15 eV, steps of 10 fs and a loose convergence of the electrons. It then relaxed the atoms and the volume at 0 K, with its usual datasets. One cell's values scatter about the glass's. The load was chosen to bring six trial glasses near their measured densities when a learned potential cooled them. So fast a quench leaves more disorder than a real glass has, and the composition may really crystallise or unmix. The DFT code calculated the cells in r²SCAN+rVV10 at Γ, without spin. A cell counts as relaxed if no force is over 0.15 eV/Å. A learned potential proposes how the ions follow a strain or a field, and directions in which it slides are pinned. That can leave one cell's modulus a fifth too high. The moduli are Voigt's averages, an upper bound. Neighbours are counted within 0.4 Å of the sum of their covalent radii but not across four-membered rings, and their means are over the atoms. The mean bond length averages each kind of bond's median. The formation energy is from the elements' crystals, in the same build and at the same cutoff but on their own k-meshes, with no correction. The electrons' responses are plain r²SCAN's. ε∞ and the Born charges are by perturbation theory, on a shifted 2×2×2 mesh. The spectrum is the DFT code's, of independent electrons on a 2×2×2 mesh, with the empty bands raised by HSE06's shift. Tauc's line is fitted where α is 100,000 to 400,000 per cm. The index is at 1550 nm, from that spectrum alone. The index leaves out the defects' absorption, below the Tauc gap or under 0.25 eV in r²SCAN. From that cut up to the foot of the range of Tauc's fit, or to 0.2 eV above the cut if that is higher, ε₂ is capped by a curve of Tauc's form, (1 − cut/E)², which is scaled to meet the spectrum there, so that ε₂ falls to zero with no step. That shape is a choice. The cut, and the share of ε₂ that the cap keeps, are the whole glass's. A nearly gapless cell's index can be a fifth from the others'. In plain r²SCAN this cell's gap is 0.33 eV at Γ, but 0.20 eV on the spectrum's mesh, so a gap at Γ overstates its band gap.", "check_against_measurements": "None of these values has been checked against measurements.", "atoms_in_the_cell": {"Ga": 22, "Se": 81}, "density_g_per_cm3": 4.504, "youngs_modulus_gpa": null, "mean_coordination": 2.66, "mean_bond_length_angstrom": 2.412, "formation_energy_ev_per_atom": -0.263, "refractive_index": 2.777, "tauc_gap_ev": 0.939, "bulk_modulus_gpa": null, "shear_modulus_gpa": null, "hse06_gap_between_levels_at_gamma_ev": 0.613, "failures": ["It gave no response to a field. Its gap in r²SCAN is under 0.25 eV, at Γ or on a 2×2×2 mesh, which is too narrow for a response to a field."], "structure_relaxed_by_dft": {"cubic_cell_side_angstrom": 14.3, "positions_angstrom": {"Ga": [[4.472, 1.816, 11.745], [0.714, 9.993, 10.311], [13.599, 0.681, 5.099], [6.579, 7.848, 3.086], [4.909, 8.955, 6.407], [6.849, 13.662, 11.563], [3.697, 8.751, 9.998], [0.666, 2.024, 11.344], [11.309, 14.026, 3.44], [10.302, 7.412, 1.727], [8.521, 2.215, 12.598], [10.609, 8.923, 12.659], [2.935, 9.651, 3.542], [8.541, 10.18, 10.08], [8.535, 5.693, 13.618], [5.833, 3.146, 6.08], [10.552, 11.237, 1.226], [5.04, 10.179, 12.796], [1.435, 9.036, 7.117], [0.204, 3.968, 14.18], [10.013, 6.993, 9.505], [8.825, 14.136, 0.583]], "Se": [[3.283, 11.853, 12.647], [4.427, 8.32, 1.836], [9.501, 12.239, 13.681], [4.173, 11.655, 3.903], [5.647, 4.512, 9.268], [12.816, 14.281, 0.289], [3.036, 4.238, 3.833], [6.114, 2.074, 13.573], [11.333, 5.295, 4.63], [1.61, 10.804, 13.983], [6.66, 2.618, 8.361], [4.454, 11.339, 6.609], [3.982, 12.067, 1.452], [5.25, 0.36, 4.137], [0.776, 6.572, 2.038], [0.193, 12.925, 11.561], [10.734, 10.515, 10.919], [13.591, 11.047, 8.678], [8.825, 0.517, 10.992], [11.083, 7.523, 4.023], [8.249, 8.62, 1.54], [2.302, 11.341, 7.527], [9.557, 2.043, 0.426], [6.628, 11.236, 11.226], [10.274, 8.038, 7.387], [11.835, 7.463, 11.04], [8.388, 0.035, 6.72], [0.326, 11.469, 4.769], [4.863, 14.296, 10.383], [6.88, 9.093, 5.073], [5.576, 10.422, 0.963], [0.257, 4.028, 5.932], [5.627, 5.505, 5.598], [12.551, 12.484, 1.99], [6.331, 4.161, 1.852], [11.827, 13.225, 5.771], [7.242, 5.514, 3.635], [7.908, 7.804, 10.491], [11.686, 9.139, 0.511], [3.53, 2.741, 6.746], [10.421, 5.335, 0.668], [9.004, 11.294, 3.068], [6.918, 2.038, 4.293], [2.924, 11.183, 10.052], [3.743, 4.885, 7.591], [9.34, 4.668, 6.773], [2.411, 1.346, 13.005], [9.879, 4.58, 9.107], [8.289, 8.104, 12.896], [6.407, 14.069, 14.033], [10.642, 0.542, 7.112], [13.157, 2.433, 12.932], [2.608, 3.499, 14.047], [1.533, 7.857, 9.253], [0.227, 0.244, 9.843], [3.952, 1.035, 2.313], [2.853, 8.027, 5.398], [2.077, 2.198, 3.119], [8.357, 10.78, 7.782], [12.333, 5.112, 11.846], [8.392, 6.842, 6.514], [14.147, 6.038, 12.937], [1.186, 4.093, 10.227], [1.207, 13.666, 4.44], [6.224, 5.566, 0.015], [12.317, 1.852, 3.426], [8.484, 4.401, 11.567], [5.34, 7.943, 8.487], [13.256, 4.275, 9.656], [13.879, 4.572, 2.133], [12.881, 5.56, 6.431], [7.414, 12.901, 8.288], [0.444, 9.284, 12.561], [4.3, 4.172, 11.255], [14.034, 2.031, 7.057], [13.364, 9.355, 7.023], [8.927, 13.677, 3.065], [12.365, 13.071, 12.632], [3.019, 5.688, 1.971], [0.717, 10.167, 2.824], [4.336, 8.044, 12.189]]}}, "notes_on_the_results": {"why_null": "Values of youngs_modulus_gpa, bulk_modulus_gpa and shear_modulus_gpa that aren't known to be sound are left out."}, "run_times": ["melt and quench on a learned NEP in LAMMPS, and an anneal on PET-MAD-S 1.6, of which only 4 hot melts are used here, 6 runs (97 to 104 atoms): 869 to 1,240 s each on 4 vCPUs (AMD EPYC, Intel Xeon).", "r²SCAN+rVV10 dynamics in the DFT code, for one of a quench's four stages, 16 runs (97 to 104 atoms): 179 to 266 s each on one H100.", "r²SCAN+rVV10 relaxation, 4 runs (97 to 104 atoms): 331 to 639 s each on 8 vCPUs (Intel Xeon).", "r²SCAN optical spectrum and HSE06 levels in the DFT code, 4 runs (97 to 104 atoms): 107 to 190 s each on 16 vCPUs (AMD EPYC).", "r²SCAN+rVV10 elastic constants in the DFT code, with the ions' moves proposed by the learned potential PET-MAD-S 1.6, 4 runs (97 to 104 atoms): 244 to 306 s each on 16 vCPUs (AMD EPYC, Intel Xeon).", "r²SCAN response to a field in the DFT code (97 atoms): 18 s on one H100.", "r²SCAN+rVV10 force constants in the DFT code, along moves proposed by the learned potential PET-MAD-S 1.6 (97 atoms): 214 s on 16 vCPUs (AMD EPYC)."]}